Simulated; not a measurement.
{"formula": "Hf4AuIn", "space_group": "P4/mmm", "property": "optical response and colour of a metal", "method": {"name": "r²SCAN", "program": "dft", "known_error": "In our tests on 21 metals, its reflectance near 633 nm missed the measured one by 4 percentage points in the median, but by 19 to 28 in copper, TiN and AuAl₂, and in an earlier test by 38 in VN."}, "notes": ["The spectrum is that of independent particles, without local fields or spin–orbit coupling. The free electrons' damping isn't calculated, but taken as 0.1 eV. The transitions between bands are smeared by 0.1 eV, and their lifetimes, which would smooth peaks and dips, are left out.", "A reflectance is a flat surface's at normal incidence, and the colour is that of its mirror reflection in daylight. They and ε are means over polarisations. The film is free-standing and has that mean ε, and the sunlight is AM1.5G. The sphere is far smaller than the wavelength, and a value for a range is a mean over photon energy.", "The lowest plasmon is taken as the first energy at which ε₁ rises through zero with an ε₂ under 2, or under 5 if that zero is sharp. The strongest peak of energy loss can lie far higher. Over 8 eV ε₁ often grazes zero, so the plasmon can be many eV wide, and another zero could have counted. Its energy hasn't been tested against measurement."], "structure": {"cell": {"a": 3.165, "c": 12.716}, "sites": [["Hf", "2g", 0, 0, 0.319], ["Hf", "2h", 0.5, 0.5, 0.1528], ["Au", "1a", 0, 0, 0], ["In", "1d", 0.5, 0.5, 0.5]], "relaxed_in": "r²SCAN", "starting_structure": "a calculated one from the Alexandria database"}, "values": {"unscreened_plasma_energy_of_free_electrons_eV": 3.07, "least_unscreened_plasma_energy_over_polarisations_eV": 3.0, "polarisation_of_plasmon_and_onset": "none, as they are those of the mean ε", "lowest_plasmon_eV": 14.8, "interband_onset_eV": null, "reflectance_percent": {"450 nm": 53, "550 nm": 55, "633 nm": 54, "650 nm": 53}, "permittivity_at_633_nm": {"ε1": 6.9, "ε2": 25}, "interband_ε2": {"0.5 eV": 55, "0.75 eV": 33, "1 eV": 24, "1.25 eV": 26, "1.5 eV": 26, "2 eV": 25, "3 eV": 16, "5 eV": 8.2}, "colour_CIELAB": {"L*": 79, "a*": -2, "b*": 2, "C*": 3}, "sunlight_absorbed_by_an_opaque_piece_percent": 45, "daylight_through_a_10_nm_film_percent": 18, "width_of_hyperbolic_range_eV": 0.0, "absorption_of_a_small_sphere_in_water_um2_per_um3": {"400 to 700 nm": 12, "700 to 1350 nm": 4.6}, "mean_interband_ε2_from_800_to_2500_nm": 31}, "ground_state": {"method": "r²SCAN", "program": "dft", "energy_above_hull_meV_per_atom": 9, "magnetic_order": "none"}, "notes_on_the_results": {"notes": ["The free electrons' plasma energy is 3.07 eV (3.1 across c and 3.0 along c). The mean ε₁ first rises through zero at 0.86 eV, but with an ε₂ of 25 that is too damped to count as a plasmon. The lowest zero that is sharp, or has little loss, is the plasmon at 14.80 eV.", "The mean ε₂ of the transitions between bands is already over 1 at 0.3 eV, the lowest energy that is looked at, so no onset is given. A clear window, in which it stays under 1 just above the plasmon, is looked for only where the plasmon lies under 5 eV.", "At 633 nm, depending on the polarisation, it reflects 50% across c and 60% along c, a contrast of 10 points.", "The absorption of a small sphere of it in water has no strong, clear peak between 0.5 and 5 eV, but rises to 63 μm² per μm³ by 5 eV. The sphere's plasmon needs ε₁ near −3.5 and a small ε₂.", "From 2.34 eV to 3.16 eV, ε₁ is negative for one polarisation and positive for another, and that is the widest of several such stretches. But to count as hyperbolic it has to be larger in size than ε₂ in both, and no such range is 0.05 eV wide. Within that stretch it comes nearest at 2.84 eV, where ε is 2.9 + 18i across c and −5.5 + 13i along c."]}, "run_times": {"this_property": ["r²SCAN single point with independent-particle optics (6 atoms, 484 k-points, 242-point k-mesh for the optics, 126 bands, k·p interpolation between the k-points): 84 s on 4 vCPUs (AMD EPYC)."]}}